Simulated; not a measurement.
{"formula": "Cu2HgGeSe2S2", "space_group": "C2", "property": "point defect", "of": {"defect": "Cr on Cu's site"}, "method": {"name": "HSE06 supercell at one k-point, with the atoms held where r²SCAN left them after a search in PBEsol, and corrected for its size", "program": "VASP 6.6.1, with our DFT code for the band gap and the permittivities, and pydefect 0.10.1 for the correction", "known_error": "Twelve levels of V to Ni in five semiconductors, none an oxide or halide, lay 0.2 eV too near the valence band on average and up to 0.75; those tests had no host whose gap r²SCAN closes."}, "notes": ["Charges from +3 to −1 were calculated, in a supercell of 48 atoms whose images lie 10.4 Å apart. There, at one mean-value k-point, away from Γ, VASP relaxed 31 defect structures with PBEsol, and then, with r²SCAN, the best at each charge that the defect held. A relaxation stops, often at its first step in the second functional, once it is predicted to gain under 4 meV more in the first or 8 meV in the second, and that gain is counted. One that runs out of steps may have up to 50 meV left. The size correction (after Kumagai and Oba) uses a static permittivity of 13.8 to 16.2 by axis, from our DFT code's perturbation theory with r²SCAN. That functional gives this crystal a direct gap of only 0.06 eV, so the permittivity is a rough one, from a coarse k-mesh that avoids the points of high symmetry.", "Where Cr has a partly filled d or f shell, its levels are less sure, since its structures and spins come from semilocal functionals, and a hybrid too can misplace such a shell.", "Only the nearest neighbours are listed, so longer bonds may be left out.", "The remaining notes are on the crystal's structure and ground state.", "The ground state's two gaps alone don't show whether spin–orbit coupling has inverted the bands.", "r²SCAN puts Cu's and Ag's filled d levels too high, so such a compound's gap is typically 0.6 to 1.1 eV too narrow, and can close."], "caution": "Some of these results are doubtful; see the notes after them.", "values": {"host_band_gap_eV": 0.76, "stable_charges": [1, 0], "further_charges_may_be_stable": true, "transition_levels": [{"charges": "+1/0", "above_valence_band_eV": null, "below_conduction_band_eV": null}]}, "structure": {"cell": {"a": 12.11, "b": 5.64, "c": 5.656, "beta": 117.1}, "sites": [["Cu", "4c", 0.2505, 0, 0.2803], ["Hg", "2a", 0, 0.5024, 0], ["Ge", "2b", 0, 0.0176, 0.5], ["Se", "4c", 0.1398, 0.7805, 0.8652], ["S", "4c", 0.1323, 0.234, 0.4036]], "relaxed_in": "r²SCAN", "starting_structure": "a calculated one from the Open Quantum Materials Database"}, "ground_state": {"method": "r²SCAN", "program": "our DFT code", "energy_above_hull_meV_per_atom": 19, "magnetic_order": "none"}, "notes_on_the_results": {"notes": ["VASP then ran HSE06 on three of the defect's structures and on the perfect cell, with the atoms held. Those are the states that were stable in r²SCAN or might become so, with any other spin that lay lowest in PBEsol but that neither of the two could hold, and the hybrid hasn't tested any other charge. The valence-band top is the perfect cell's highest level, moved by r²SCAN's step from its k-point to the true top, and the gap of 0.8 eV is HSE06's by our DFT code. Spin–orbit coupling is left out, and may narrow that gap by up to a few tenths of an eV.", "As the Fermi level rises through the gap, the defect's charge goes from +1 to 0. (+1/0) isn't settled: at a charge of 0, a further electron may well be held like the one before it, but this method can't show by how much. It isn't known whether the defect can turn negative.", "Counting from the valence-band top, the study from r²SCAN's energies, in the same gap, has (+1/0) not settled.", "At a charge of +1, with four unpaired electrons and 94% of the atoms' spin on one Cr, it has 2 S at 2.39 to 2.42 Å and 2 Se at 2.50 to 2.54 Å, where Cu had 2 S at 2.27 Å and 2 Se at 2.44 Å.", "These further numbers aren't settled. By HSE06's own states, at +2, +1 and 0, (+1/0) lies 0.04 eV inside the conduction band."]}, "run_times": {"this_property": ["Our DFT code, r²SCAN single point (8 atoms, 60 k-points): 12 s on 4 vCPUs (AMD EPYC).", "Our DFT code, HSE06 single point with band energies, 2 runs (8 atoms, 5×5×5 k-mesh): 2.3 min (bands at 1 k-point) and 3.5 min (bands at 5 k-points) on 16 vCPUs (AMD EPYC).", "Our DFT code, HSE06 single point (8 atoms, 5×5×5 k-mesh): 1.7 min on 16 vCPUs (AMD EPYC).", "Our DFT code, r²SCAN single point with band energies (8 atoms, 5×5×5 k-mesh, bands at 4 k-points): 12 s on 4 vCPUs (AMD EPYC).", "Our DFT code, r²SCAN DFPT permittivity and Born charges with their ground state (8 atoms, 48 k-points): 2.6 min on 16 vCPUs (AMD EPYC).", "Our DFT code, r²SCAN DFPT Γ-point phonons with their ground state (8 atoms, 48 k-points): 14 min on 16 vCPUs (AMD EPYC).", "pydefect, finite-size charge corrections, 33 runs: 2 to 3 s each on 4 vCPUs (AMD EPYC), summing to 71 s.", "Its runs, timed or not, include those on the perfect crystal, and the semilocal search for the defect's structures."]}}